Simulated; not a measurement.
{"property": "capture of carriers at a defect's level", "host": "bixbyite In₂O₃", "formula": "In2O3", "space_group": "Ia-3", "defect": "N on a site of O next to Zn on a site of In", "symbol": "N_O–Zn_In", "level": "(0/-1)", "lies_on": "site 2 of In's 2 kinds (6 O at a mean 2.19 Å in the crystal)", "series": ["Capture at the levels of N_O–Zn_In in bixbyite In₂O₃", "Capture at the (0/-1) level of N_O in bixbyite In₂O₃, alone and with a neighbouring defect", "Capture at the (0/-1) level of Zn_In in bixbyite In₂O₃, alone and with a neighbouring defect"], "method": "Every value is calculated by DFT, and not measured, in our plane-wave PAW DFT code. Each is under its method's name: the screened hybrid HSE06; DD-r²SCAN, which is r²SCAN with a share of 1/ε∞ = 0.232 of unscreened exact exchange; the middle-range hybrid HISS; or plain r²SCAN, whose gap is too narrow. The cell has 160 sites, on r²SCAN's lattice, with one mean-value k-point and smooth cutoffs centred on 510 eV (HSE06 and HISS) and 540 eV (DD-r²SCAN and r²SCAN). Each charge's start came from a search of many sites, shapes and spins in r²SCAN and HSE06, on an earlier build. HSE06 relaxed those starts. To find two states that a downhill path joins, one charge's structure is then given the other charge and relaxed. Each method relaxed both states at those spins, and followed each along the line through the minima, with closed shells kept unpolarised. Lower electronic states were searched for at both minima's structures, and not at the other points. The points take a looser SCF tolerance than the default, which moved a test's energy by under 0.2 meV. Where the carrier leaves its orbital on the defect, the difference of the two curves is extended as a straight line. Levels have Kumagai and Oba's correction (Phys. Rev. B 89, 195205), and count from that method's own band edges. The ions beyond the cell are added, as a second vibration that a point charge displaces, to the relaxation energies, Huang–Rhys factors, light, barriers and cross-sections. Cross-sections follow Alkauskas, Yan and Van de Walle (Phys. Rev. B 90, 075202), on each method's anharmonic curves. All take HSE06's electron–phonon coupling with the bands within 26 meV of the edge, uncorrected for the cell's charge, and a point charge's Sommerfeld factor at HSE06's harmonic mean mass. That analysis is by our own code. There is no spin–orbit coupling, dispersion term, vibrational entropy or narrowing of the gap by vibrations.", "lab_check": {"result": "This kind missed most of the marks that were set before it was compared with measurements. Only its levels passed. The figures are HSE06's, mostly for Si, Ge and GaN, and no gate oxide or silicon nitride was checked.", "levels": "Passed in HSE06 and DD-r²SCAN, and missed in the other two. 55 of 57 were found, and missed by 0.13 eV on average (10% of the gap), and by up to 0.67. DD-r²SCAN's missed by 0.13, HISS's by 0.18 and r²SCAN's by 0.28. Differences within a host missed by 0.14 eV, which is 90% of their mean size, though those over 0.2 eV had the right sign in 93% of pairs. The only three in oxides (Ga₂O₃ and ZnO) were all about 0.4 eV too shallow (34 to 71% of their depth). HSE06's gaps of GaN and AlN are 8% too narrow, and the other hybrids' 5 to 16% too wide. Oxides' gaps may be further off.", "relaxation_energies": "Missed. 20 were too large by 0.17 eV on average (53% of the measured mean), as an offset and not a factor, and the other hybrids' were larger still. In GaN about 0.07 eV of that comes from how the measured ones are defined. Changes within a host were good to 28%, and those over 0.1 eV had the right sign in 96% of pairs. Ten phonon energies were 37% too low, largely as they leave out the ions beyond the cell.", "light": "Missed. All 16 energies were too low, by 0.45 eV on average (17%; DD-r²SCAN's missed by 12% and HISS's by 11%) and by up to 1.3 in ZnO, though changes over 0.2 eV within a host all had the right sign. Ten widths in GaN were within 11% on average, but their order was unreliable.", "cross_sections": "Missed badly. 30 of 44 got a value. The 16 that release under three times their relaxation energy were off by a median factor of 10, and by up to 10⁵. The other 14 were off by a median factor of about 6,000, and by up to 10¹⁰ or more, nearly all too low, as were all 7 at attractive centres.", "barriers": "Missed. The cross-sections' own had a value for only 11, which missed by 0.02 eV on average, or as much as their size. Of the 16 classical barriers on the curves, 8 were under 0.1 eV, and the rest were 0.12 to 2.3 eV. So a high barrier or a small cross-section here doesn't show that the real capture is slow."}, "known_error": "A random sample, of 69 levels of 25 defects, was repeated in HSE06 in a cell about twice as large, at one k-point. In gaps over 2 eV the levels moved by 0.3% of the gap on average, the relaxation energies by 1.5% of their mean and the barriers by 5% of theirs. In narrower gaps those were 1.3%, 7% and 27%, the last mostly in a few cases. Cross-sections typically moved under twofold, but at worst by over 10⁵ (in Ge). By the later, fuller set of those repeats, about one in nine distances between the minima, and one in seven Huang–Rhys factors, moved by 10% or more. Searching 26 crossings in all coordinates changed their barriers by about 20% of their mean, and lowered 5 by over 0.1 eV. In a small cell, VASP's HSE06 repeated 172 sums of the two relaxation energies to 0.3% of their mean in the wider gaps, and to 0.5% in the narrower. In one more it ended in another electronic state, and was 55% higher. A barrier that rests on an extended curve is rough. Searching 61 defects again, with three times the random moves, found a lower state at 7 of their 183 stable charges (4%).", "definitions": "Q is the mass-weighted distance along the straight line from the higher charge's minimum (x = 0) to the lower's (x = 1). A charge's relaxation energy is its energy at the other's structure above its own minimum. Its phonon energy is from the cell's curvature along Q about that minimum, and its Huang–Rhys factor counts the phonons in its relaxation. A barrier on the curves is the least classical energy at which the two states meet, with the carrier at its band's edge. Tunnelling or a crossing off the line can make a real activation energy far lower, and a repulsive centre's field adds to it. Marcus's is (released − λ)²/4λ, for the mean relaxation energy λ, where the two are within twofold. A capture is inverted if it releases more than the final charge's relaxation energy. Light's energies are vertical ones, between the level and that band's edge. They're given where they lie in the gap and both charges keep the carrier on the defect, and don't show that it glows. A width is at half height, for a Gaussian. It takes one vibration along the line for all those in the cell, and so is narrower than they would give wherever soft and stiff ones both take part. A cross-section is for direct capture by many phonons alone, into one final structure, and is the coefficient over √(3kT/m), with the density-of-states mass. It leaves out capture through excited or hydrogen-like states, other vibrations, Auger capture and light, so a real one can be far larger. The carrier is taken to be in its band, though many oxides trap holes by themselves. A host's atom between the sites, with an empty site beside it, has sometimes just swung aside by about 1 Å, with its bonds whole. A small v is a vacancy.", "notes_with_values_in_HSE06_unless_they_name_another_method": ["In this host HSE06 traps a hole with no defect, about 0.12 eV from its band's edge. So a defect binds one only by as much as its level is deeper than that.", "Some of these results are doubtful; see the notes after them."], "band_gap_eV": {"HSE06": 2.6, "DD-r²SCAN": 3.52, "HISS": 3.55, "r²SCAN": 1.67}, "level_above_valence_band_eV": {"HSE06": 1.97, "DD-r²SCAN": 2.16, "HISS": 2.33, "r²SCAN": 1.07}, "distance_between_the_minima_u½Å": {"HSE06": 5.9, "DD-r²SCAN": 5.79, "HISS": 5.99, "r²SCAN": 5.67}, "longest_move_of_an_atom_Å": {"HSE06": 0.78, "DD-r²SCAN": 0.77, "HISS": 0.81, "r²SCAN": 0.73}, "part_of_each_relaxation_energy_from_ions_beyond_the_cell_eV": 0.22, "states": [{"charge": 0, "net_spin_μB": 0, "structure_in_HSE06": "One N lies 0.84 Å from a 4-fold site of O, with 1 O at 1.54 Å and 3 In at 2.08 to 2.28 Å. One Zn lies on a 6-fold site of In, with 5 O at 1.98 to 2.22 Å. Those two atoms are 3.26 Å apart. Of the host's other atoms, these have drawn apart: In–O from 2.23 to 3.05 Å.", "relaxation_energy_eV": {"HSE06": 1.97, "DD-r²SCAN": 1.96, "HISS": 2.25, "r²SCAN": 1.26}, "phonon_energy_meV": {"HSE06": 57, "DD-r²SCAN": 56, "HISS": 61, "r²SCAN": 51}, "Huang_Rhys_factor": {"HSE06": 34.0, "DD-r²SCAN": 34.0, "HISS": 37.0, "r²SCAN": 24.0}}, {"charge": -1, "net_spin_μB": 1, "structure_in_HSE06": "One N lies on a 4-fold site of O, with 3 In at 2.11 to 2.16 Å and 1 Zn at 2.63 Å. One Zn lies on a 6-fold site of In, with 5 O at 2.01 to 2.22 Å. Those two atoms are 2.63 Å apart.", "relaxation_is_a_rough_one_from_an_extended_curve_in": "HSE06, DD-r²SCAN, HISS and r²SCAN", "relaxation_energy_eV": {"HSE06": 3.41, "DD-r²SCAN": 3.97, "HISS": 4.41, "r²SCAN": 2.96}, "phonon_energy_meV": {"HSE06": 36, "DD-r²SCAN": 37, "HISS": 38, "r²SCAN": 34}, "Huang_Rhys_factor": {"HSE06": 92.0, "DD-r²SCAN": 100.0, "HISS": 110.0, "r²SCAN": 83.0}}], "electron_capture": {"reaction": "N_O–Zn_In(0) + e⁻ → N_O–Zn_In(-1)", "centre": "neutral", "energy_released_eV": {"HSE06": 0.64, "DD-r²SCAN": 1.36, "HISS": 1.22, "r²SCAN": 0.6}, "barrier_rests_on_an_extended_curve_in": "HSE06", "Marcus's_barrier_eV": {"HSE06": 0.39, "HISS": 0.33}, "absorbed_light_that_frees_the_carrier_eV": {"DD-r²SCAN": 3.32, "HISS": 3.47}, "no_cross_section": "No usable electron–phonon coupling was obtained."}, "hole_capture": {"reaction": "N_O–Zn_In(-1) + h⁺ → N_O–Zn_In(0)", "centre": "attractive", "energy_released_eV": {"HSE06": 1.97, "DD-r²SCAN": 2.16, "HISS": 2.33, "r²SCAN": 1.07}, "barrier_on_the_curves_eV": {"HSE06": 0.0, "DD-r²SCAN": 0.04, "HISS": 0.0, "r²SCAN": 0.04}, "Marcus's_barrier_eV": {"HSE06": 0.05, "HISS": 0.08}, "emitted_light_eV": {"DD-r²SCAN": 0.2, "HISS": 0.07}, "no_cross_section": "No usable electron–phonon coupling was obtained."}, "agreement_between_methods": {"the_level_lies": {"in the gap's upper half": "HSE06, DD-r²SCAN, HISS and r²SCAN"}, "the_lower_barrier_on_the_curves_is": {"the hole's": "HSE06, DD-r²SCAN, HISS and r²SCAN"}, "the_electron's_capture_is": {"not inverted": "HSE06, DD-r²SCAN, HISS and r²SCAN"}, "the_hole's_capture_is": {"not inverted": "HSE06 and r²SCAN", "inverted": "DD-r²SCAN and HISS"}, "range_of_λ_among_the_hybrids_as_percent_of_its_mean": 21}, "atoms_in_HSE06": {"orbital_that_takes_the_carrier": "By Löwdin's projections at x = 0.43 and one k-point, which can make like atoms differ, it has 57% on N1 (mostly p) and 23% on O1 (mostly p), and 2% on the half of the atoms that is furthest from the defect.", "bonds_and_near_distances_that_change_most_Å_from_0_to_-1": ["O1–N1 1.540 → 2.803", "In4–O1 3.054 → 2.188", "O1–In1 2.367 → 2.201", "In3–N1 2.278 → 2.157", "O7–In5 2.241 → 2.134", "In2–N1 2.266 → 2.159"], "columns": "atom | place at x = 0, in Å from the defect's middle | move to x = 1, in Å | moments at x = 0 and 1, in μB | Bader charges likewise", "nearest_atoms": ["N1 | -0.94 -1.09 0.77 | 0.40 0.44 -0.12 | 0.00 0.79 | -0.91 -1.15", "Zn1 | 0.94 1.09 -0.77 | -0.01 -0.06 0.02 | 0.00 0.03 | 1.35 1.36", "O1 | -1.96 -2.23 0.92 | -0.43 -0.52 -0.39 | 0.00 0.03 | -0.96 -1.31", "O2 | 2.38 1.94 -1.82 | -0.01 0.00 0.00 | 0.00 0.00 | -1.31 -1.31", "O3 | 2.17 -0.04 0.42 | 0.12 0.04 -0.01 | 0.00 0.02 | -1.30 -1.30", "In1 | -1.31 -1.50 -1.24 | -0.07 -0.09 0.19 | 0.00 0.02 | 1.90 1.91", "O4 | 0.02 2.15 0.84 | 0.04 0.11 0.01 | 0.00 0.02 | -1.31 -1.31", "O5 | -0.39 2.40 -1.91 | -0.01 -0.01 0.01 | 0.00 0.00 | -1.31 -1.31", "O6 | 0.11 -0.32 -2.26 | -0.05 -0.04 0.06 | 0.00 0.02 | -1.31 -1.31", "In2 | -1.44 0.85 1.82 | 0.07 0.10 0.02 | 0.00 0.02 | 1.92 1.92", "In3 | 1.06 -1.30 1.84 | 0.08 0.05 0.02 | 0.00 0.02 | 1.92 1.92", "In4 | -3.62 -4.19 -0.73 | 0.04 0.06 0.06 | 0.00 0.00 | 1.93 1.97", "O7 | -2.79 -5.34 0.88 | -0.02 -0.15 0.01 | 0.00 0.00 | -1.31 -1.32", "In5 | -3.94 -7.00 1.86 | 0.01 -0.03 0.01 | 0.00 0.00 | 1.97 1.97"]}, "curves_in_HSE06": {"columns": "x | Q in u½Å | the cell's energy in eV above its own minimum, of N_O–Zn_In(0) | of N_O–Zn_In(-1). Brackets mark a point that the curve leaves out, as one charge's electrons are changing their state there or before it, and a dash one that wasn't obtained.", "points": ["-0.33 | -1.94 | 2.672 | (4.035)", "-0.26 | -1.55 | 1.457 | (2.821)", "-0.19 | -1.12 | 0.629 | (1.995)", "-0.14 | -0.82 | 0.302 | (1.669)", "0.00 | 0.00 | 0.000 | (1.369)", "0.14 | 0.84 | 0.173 | (1.539)", "0.29 | 1.69 | 0.519 | (1.808)", "0.43 | 2.53 | 0.889 | 1.262", "0.57 | 3.37 | 1.210 | 0.742", "0.71 | 4.22 | 1.455 | 0.351", "0.86 | 5.06 | 1.622 | 0.095", "1.00 | 5.90 | 1.750 | 0.000", "1.18 | 6.95 | 2.015 | 0.187", "1.31 | 7.73 | 2.460 | 0.648", "1.43 | 8.45 | 3.228 | 1.459", "1.54 | 9.11 | 4.392 | 2.672"]}, "host_crystal": {"primitive_cell_Å": ["5.0785 5.0785 5.0785", "5.0785 -5.0785 -5.0785", "-5.0785 5.0785 -5.0785"], "supercell_matrix": [[-1, 1, 0], [-1, -1, -2], [-1, -2, -1]], "nearest_image_Å": 14.4, "means_over_directions_in_r²SCAN": {"optical_permittivity": 4.31, "static_permittivity": 10.5, "mean_longitudinal_optical_phonon_meV": 70}, "masses_of_one_band_and_valley_in_HSE06": {"electron": {"density_of_states": 0.22, "harmonic_mean": 0.22}, "hole": {"density_of_states": 5.0, "harmonic_mean": 4.4}}}, "notes_on_the_results": {"notes_with_values_in_HSE06_unless_they_name_another_method": ["This N_O–Zn_In(0) lies 0.04 eV above the lowest that was found at that charge. The level between the two charges' lowest states is at 2.00 eV from the valence band's edge.", "N_O–Zn_In(0) is never the lowest charge (a negative U), by at least 0.22 eV: +1 and -1 are equal at 2.23 eV from the valence band's edge.", "At the other charge's structure N_O–Zn_In(0) has a lower electronic state than the one whose values are given: by 0.69 eV in HSE06 (net spin 2 μB), 0.90 eV in DD-r²SCAN (net spin 2 μB), 0.87 eV in HISS (net spin 2 μB) and 0.52 eV in r²SCAN (net spin 2 μB).", "When the lowest N_O–Zn_In(0) was given an electron, a carrier stayed spread over the cell as it relaxed.", "In HSE06, DD-r²SCAN, HISS and r²SCAN an atom moves by over 0.6 Å, so one straight vibration describes the change only roughly."]}, "run_times": ["HSE06 relaxation and search for lower electronic states in our DFT code, 4 runs (160 atoms): 26 to 28 s each on one H100.", "HSE06 in our DFT code: both charges' relaxations, the points of both curves, and the searches for lower electronic states (160 atoms): 327 s on one H100.", "HSE06 relaxation of the perfect supercell, and band edges in the primitive cell, in our DFT code (160 atoms): 18 s on one H200.", "DD-r²SCAN in our DFT code: both charges' relaxations, the points of both curves, and the searches for lower electronic states (160 atoms): 364 s on one H100.", "DD-r²SCAN relaxation of the perfect supercell, and band edges in the primitive cell, in our DFT code (160 atoms): 17 s on one H100.", "HISS in our DFT code: both charges' relaxations, the points of both curves, and the searches for lower electronic states (160 atoms): 406 s on one H100.", "HISS relaxation of the perfect supercell, and band edges in the primitive cell, in our DFT code (160 atoms): 38 s on one H200.", "r²SCAN in our DFT code: both charges' relaxations, the points of both curves, and the searches for lower electronic states (160 atoms): 1,729 s on 32 vCPUs (AMD EPYC 9755).", "r²SCAN relaxation of the perfect supercell, and band edges in the primitive cell, in our DFT code (160 atoms): 28 s on 32 vCPUs (AMD EPYC)."]}